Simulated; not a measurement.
{"formula": "CuAlSeS", "space_group": "I2_12_12_1", "property": "point defect", "of": {"defect": "Si on Al's site"}, "method": {"name": "r²SCAN supercell at one k-point, searched from several starting structures in PBEsol, corrected for its size, and set against HSE06's band edges", "program": "VASP 6.6.1, with our DFT code for the band edges and the permittivity, and pydefect 0.10.1 for the correction"}, "notes": ["Charges from +1 to −1 were calculated, in a supercell of 48 atoms whose images lie 10.2 Å apart. There, at one mean-value k-point, away from Γ, VASP relaxed twelve defect structures with PBEsol, and then, with r²SCAN, the best at each charge that the defect held. A relaxation stops, often at its first step in the second functional, once it is predicted to gain under 4 meV more in the first or 8 meV in the second, and that gain is counted. One that runs out of steps may have up to 50 meV left. The size correction (after Kumagai and Oba) uses a static permittivity of 8.3 to 8.6 by axis.", "The remaining notes are on the crystal's structure and ground state.", "r²SCAN puts Cu's and Ag's filled d levels too high, so such a compound's gap is typically 0.6 to 1.1 eV too narrow, and can close."], "caution": "Some of these results are doubtful; see the notes after them.", "structure": {"cell": {"a": 5.447, "b": 5.436, "c": 10.765}, "sites": [["Cu", "4c", 0, 0.25, 0.1395], ["Al", "4c", 0, 0.25, 0.6297], ["Se", "4b", 0.25, 0.4978, 0], ["S", "4a", 0.2614, 0, 0.25]], "relaxed_in": "r²SCAN", "starting_structure": "a calculated one from the Materials Project"}, "values": {"host_band_gap_eV": 2.62, "stable_charges": [1, -1], "further_charges_may_be_stable": true, "transition_levels": [{"charges": "+1/-1", "above_valence_band_eV": 2.06, "below_conduction_band_eV": 0.57}], "formation_energy_with_fermi_level_at_valence_band_top_eV": {"+1": -0.4, "0": 1.74, "-1": 3.71}, "formation_energy_with_fermi_level_in_mid_gap_eV": 0.92, "growth_for_these_energies": {"favours_the_defect": "most", "chemical_potentials_from_elements_at_0_K_eV": {"Si": -0.3, "Al": -1.73}, "in_equilibrium_with": ["the phases into which the crystal would decompose, in its place", "solid CuAlSe₂ from the Materials Project", "solid Cu₄Si from our own calculations", "solid SiSe₂ from the Materials Project", "solid Cu₃SiSe₄ from OQMD"]}, "capture_of_a_carrier": {"charge_before": -1, "captures": "hole", "zero_phonon_line_eV": 1.97, "relaxation_energy_eV": 0.68, "mean_phonon_energy_meV": 18, "huang_rhys_factor": 37.7, "classical_barrier_to_nonradiative_capture_eV": 0.62, "emission_peak_if_radiative_eV": 1.3, "emission_width_at_300_K_eV": 0.45}}, "ground_state": {"method": "r²SCAN", "program": "our DFT code", "energy_above_hull_meV_per_atom": 9, "magnetic_order": "none"}, "notes_on_the_results": {"notes": ["Aligned by the mean electrostatic potential, HSE06's valence-band top lies 0.76 eV below r²SCAN's, and its conduction-band bottom 0.04 eV above r²SCAN's, whose gap is 1.83 eV with the supercell's settings. Unless it is said below, a deep level stays put while those edges move, so its depth changes by that edge's shift.", "The level (+1/−1) takes more than one electron at once, but there the charge 0 lies 0.08 eV higher, so near that a negative U isn't shown.", "At a charge of +1, it has 2 S at 2.19 Å and 2 Se at 2.31 Å, where Al had 2 S at 2.28 Å and 2 Se at 2.38 Å. At a charge of −1, it has 2 S at 2.29 to 2.34 Å, 1 Se at 2.41 Å, 2 Cu at 2.57 to 2.72 Å and 1 Al at 2.72 Å, where Al had 2 S at 2.28 Å and 2 Se at 2.38 Å (of which 1 Se is now 3.66 Å away), and lies 1.4 Å off the site.", "These energies put the crystal 9 meV per atom above its competing phases of other formulas, which is within the functional's error, so it is taken as level with them, which narrows the chemical potentials' range or fixes them.", "At a charge of −1 the defect can capture a hole from the valence-band top, which frees 1.97 eV. The atoms then move, by 8.7 amu^½ Å in mass-weighted distance, and give 0.68 eV to phonons, so the emission peaks at 1.30 eV. Of that relaxation, 0.06 eV is the correction for the cell's size, mostly for the ions' polarisation beyond it. The motion and its forces are only those within the cell. By the forces that set off that motion, the phonons' mean energy is 18 meV, and so the Huang–Rhys factor is 38. That makes the band 0.26 eV wide at half its height in the cold, and 0.45 eV at 300 K. The two states' parabolas cross 0.62 eV up, which is the classical barrier to capture without light. Any error in HSE06's gap passes into these energies. This capture is at the level (0/−1), 1.97 eV above the valence-band top and 0.65 eV below the conduction-band bottom. That isn't among the levels above, since the state at a charge of 0 misses being stable by 0.08 eV where it comes nearest. In that state, with one unpaired electron and 75% of the atoms' spin on one Si, two S and one Se, it has 2 S at 2.34 to 2.37 Å and 2 Se at 2.43 Å, where Al had 2 S at 2.28 Å and 2 Se at 2.38 Å. Stiff modes rule the phonons' mean energy, so the Huang–Rhys factor is a lower bound. In our tests in GaN, this method's emission peaks were 0.15 to 0.9 eV too low.", "These further numbers aren't settled. At a charge of 0 the search for a trapped electron found one that is bound by 0.77 eV, but only 24% of it lies on its leading atom. The distortion that traps the electron costs 0.62 eV, so that its light would peak at 1.24 eV.", "With the Fermi level less than 0.40 eV above the valence-band top its energy is below zero, so it would form until it had pushed the Fermi level back.", "Only the nearest neighbours are listed, so longer bonds may be left out. HSE06 often makes so wide a gap too narrow, by a few tenths of an eV or, in the widest, by over 2 eV, so levels may lie further from one edge or both than is given, and one just inside the true gap may be missed. The edges' error also passes into the formation energies of charged states, and of those with a shallow or localised carrier."], "on_the_method": {"known_error": "Twenty donors' levels were 0.15 eV from measured ones on average, but the seven deeper than 0.1 eV were 0.4 off and the worst 1.4; formation energies were 0.5 eV off for Schottky and Frenkel pairs, nearly all in halides, and a like calculation of neutral oxygen vacancies was 0.8 eV off."}}, "run_times": {"this_property": ["Our DFT code, r²SCAN single point (8 atoms, 72 k-points): 6 s on 4 vCPUs (AMD EPYC 9R45).", "Our DFT code, HSE06 single point with band energies (8 atoms, 75 k-points, bands at 3 k-points): 55 s on 16 vCPUs (AMD EPYC).", "Our DFT code, r²SCAN single point with band energies (8 atoms, 128 k-points, bands at 4 k-points): 11 s on 4 vCPUs (AMD EPYC).", "Our DFT code, r²SCAN DFPT Γ-point phonons, permittivity and Born charges with their ground state (8 atoms, 96 k-points, further k-points of its own for the field's response): 32 s on 16 vCPUs (AMD EPYC).", "pydefect, finite-size charge corrections, 20 runs: 2 to 3 s each on 4 vCPUs (AMD EPYC), summing to 41 s.", "Its runs, timed or not, include those on the perfect crystal, and any on an element, but not those behind its hull of competing phases."]}}